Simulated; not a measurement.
{"formula": "Y3AmS6", "space_group": "P2_1/m", "property": "relaxed structure and formation energy", "method": {"name": "r²SCAN", "program": "dft", "known_error": "On compounds of Pa to Cm in our tests, with or without rVV10, it missed over 50 measured formation enthalpies by 0.07 to 0.08 eV per atom and 147 volumes by 2.2% on average."}, "notes": ["DFT took every step of the relaxation. No distortion of lower symmetry was looked for, except any that an order of spins or orbitals brings, so the crystal may be unstable against one.", "The values with spin–orbit coupling rest on a further run, with no atom moved and the spins started along c. All the others leave it out. With Pa to Cm we haven't tested the coupling's effect on the formation energy against measurement, and it can differ much between functionals and between programs.", "The hull is built from a list of measured and predicted phases of these elements, in the same method. Most of those were relaxed by a learned potential and then loosely by DFT, which in a few left the potential's cell as it was.", "In our tests the cohesive energies of 22 transition metals missed by 0.4 eV per atom on average, and a compound carries its elements' errors in proportion.", "In our tests the cohesive energies of Th to Cm missed by up to 1 eV per atom.", "The density takes Am's mass number as 243.", "A label such as Y1 counts that element's sites, in the structure's order.", "Our list of phases has no other structure of this formula, so none was compared.", "Nearly all the compounds of Am from which the hull is built are copies of like elements' compounds, so a missing competing phase is likelier than usual.", "A partly filled 5f shell has several states in r²SCAN, and a calculation can end in one that is up to 0.1 eV per atom above the lowest, with another gap and another ranking of the magnetic orders. In our tests against measurement, r²SCAN bound trivalent americium too weakly, by about 0.8 eV for each Am atom, and tetravalent by 0.4. So it can make americium divalent where it really isn't.", "The moments on americium are the spins alone, without the orbital moment. In trivalent americium, the usual kind, the orbital moment cancels the spin, so americium may really have no moment.", "Americium has no stable isotope, so this crystal is radioactive.", "r²SCAN can choose the wrong magnetic order, or give one to a crystal that really has none."], "caution": "Some of these results are doubtful; see the notes after them.", "values": {"formation_energy_eV_per_atom": -2.292, "energy_above_hull_meV_per_atom": 16, "cohesive_energy_eV_per_atom": 5.53, "band_gap_eV": 0.07, "gap_is_direct": false, "least_direct_gap_eV": 0.16, "density_g_per_cm3": 4.94, "volume_Å3_per_atom": 23.61, "magnetic_order": "ferromagnetic", "kind_of_order_is_decided_in_this_method": false, "net_moment_μB_per_formula_unit": 6.0, "formation_energy_with_spin_orbit_eV_per_atom": -2.304, "band_gap_with_spin_orbit_eV": 0.0, "dimensions_of_bonding": 3, "is_polar": false, "nearest_neighbours_Å": {"Y–S": 2.67, "Am–S": 2.86}, "neighbours": {"Y1 and Y2": "6 S at 2.67 to 2.79 Å [YS₆ octahedron, angles 83 to 98°]", "Y3": "7 S at 2.69 to 2.94 Å", "Am": "8 S at 2.86 to 3.07 Å", "S1 and S2": "4 Y at 2.67 to 2.88 Å", "S3": "3 Am (2 at 2.86 and 1 at 2.90 Å) and 2 Y at 2.94 Å", "S4": "3 Y (1 at 2.73 and 2 at 2.78 Å) and 2 Am at 3.07 Å", "S5": "3 Y (2 at 2.67 and 1 at 2.69 Å) and 1 Am at 3.01 Å", "S6": "3 Y (2 at 2.79 and 1 at 2.86 Å) and 2 Am at 3.00 Å"}, "shortest_distances_of_other_pairs_Å": {"Y–Am": 3.95, "Y–Y": 3.98, "Am–Am": 3.98}, "lowest_mixture_of_other_formulas": [{"formula": "Y2S3", "space_group": "Ia-3", "share_of_atoms": 0.75, "formation_energy_eV_per_atom": -2.408, "structure_is_by_analogy": true}, {"formula": "Am3S4", "space_group": "I-43d", "share_of_atoms": 0.165, "formation_energy_eV_per_atom": -2.149, "structure_is_by_analogy": true}, {"formula": "Am10S19", "space_group": "P4_2/n", "share_of_atoms": 0.085, "formation_energy_eV_per_atom": -1.735, "structure_is_by_analogy": true}], "energy_above_that_mixture_meV_per_atom": 16}, "structure": {"cell": {"a": 11.097, "b": 3.98, "c": 11.282, "beta": 108.64}, "sites": [["Y", "2e", 0.0632, 0.25, 0.167], ["Y", "2e", 0.3402, 0.25, 0.9162], ["Y", "2e", 0.8205, 0.25, 0.4962], ["Am", "2e", 0.4518, 0.25, 0.3127], ["S", "2e", 0.0229, 0.25, 0.3879], ["S", "2e", 0.1027, 0.25, 0.9377], ["S", "2e", 0.3826, 0.25, 0.5398], ["S", "2e", 0.5816, 0.25, 0.9032], ["S", "2e", 0.6947, 0.25, 0.2486], ["S", "2e", 0.7598, 0.25, 0.7246]], "relaxed_in": "r²SCAN", "before_relaxation": {"source": "a guess, made by putting other elements into another crystal's structure, with its cell estimated from like compounds, by learned potentials and a fit to DFT's volumes", "space_group": "P2_1/m", "cell": {"a": 11.033, "b": 3.967, "c": 11.295, "beta": 108.59}, "sites": [["Y", "2e", 0.0644, 0.25, 0.1679], ["Y", "2e", 0.3392, 0.25, 0.9154], ["Y", "2e", 0.8186, 0.25, 0.4963], ["Am", "2e", 0.4524, 0.25, 0.3072], ["S", "2e", 0.0233, 0.25, 0.3879], ["S", "2e", 0.1026, 0.25, 0.9374], ["S", "2e", 0.3861, 0.25, 0.5393], ["S", "2e", 0.582, 0.25, 0.903], ["S", "2e", 0.6927, 0.25, 0.248], ["S", "2e", 0.7583, 0.25, 0.7253]]}}, "notes_on_the_results": {"notes": ["Through its 6 S, Y1 shares edges with 6 Y and 1 Am, and corners with 4 Y (Y–S–Y 120 to 141°) and 2 Am. Through its 6 S, Y2 shares edges with 4 Y and 3 Am, and corners with 5 Y (Y–S–Y 120 to 129°) and 2 Am. Through its 7 S, Y3 shares a face with 1 Am, edges with 6 Y and 2 Am, and corners with 3 Y and 2 Am. Through its 8 S, Am shares faces with 1 Y and 2 Am, edges with 6 Y and 2 Am, and corners with 6 Y.", "The formation energy is relative to hcp Y (ferromagnetic in r²SCAN, unlike the real metal; the moments lower that metal by about 40 meV per Y atom), distorted double hcp Am (antiferromagnetic in r²SCAN, unlike the real metal) and orthorhombic S₈.", "The Y₂S₃ in the mixture lies 9 meV per atom below a measured form, which is in space group P2_1/m (COD 4030479).", "The relaxed crystal is itself among the listed phases, one built by analogy with a form of CeY₃S₆.", "The magnetic order is undecided, since the lowest states are too close to rank with confidence.", "The band gap is indirect, from the zone-boundary point k = (0.5, 0, −0.5) to a point near k = (0.5, 0.19, −0.5). Both edges of the gap belong to the majority spin. The least direct gap within one spin lies at the zone-boundary point k = (0.5, 0, −0.5). r²SCAN puts the filled 5f levels of americium too high and the empty ones too low, so the real gap may be much wider than r²SCAN's. Here k is in the reciprocal axes of the conventional cell.", "With spin–orbit coupling any gap is at most 0.04 eV."]}, "run_times": {"relaxation_and_ground_state": ["r²SCAN single point (20 atoms, 20 k-points, spin-polarised): 89 s on 4 vCPUs (Intel Xeon).", "r²SCAN single point, 18 runs (spin-polarised): from 24 s (20 atoms, 90 k-points, light settings) to 4.7 min (80 atoms, 30 k-points, light settings) on 16 vCPUs, summing to 35 min.", "r²SCAN single point (80 atoms, 80 k-points, spin-polarised): 26 min on 32 vCPUs (Intel Xeon).", "r²SCAN relaxation, 3 runs (spin-polarised): from 3.6 min (20 atoms, 90 k-points, 7 steps) to 35 min (80 atoms, 12 k-points, 6 steps) on 16 vCPUs (Intel Xeon), summing to 62 min.", "r²SCAN single point with band energies, 4 runs (20 atoms, spin-polarised): from 35 s (60 k-points, bands at 20 k-points) to 4.0 min (320 k-points, bands at 167 k-points) on 16 vCPUs (Intel Xeon), summing to 9.5 min.", "r²SCAN+SOC single point with band energies (20 atoms, 60 k-points, bands at 20 k-points): 5.9 min on 16 vCPUs (Intel Xeon).", "Together these used 44 vCPU-hours."]}}